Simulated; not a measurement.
{"formula": "Gd3Ni", "space_group": "Pnma", "property": "Bader charges", "method": {"name": "r²SCAN, with Bader's analysis of the density", "program": "our DFT code", "known_error": "In our tests on over 100 crystals, our DFT code's and VASP's mean charges of an element differed by 0.01 e in the median, and by about 0.3 e at most, in perchlorates, where our DFT code's match a calculation with all the electrons."}, "notes": ["Sites are numbered by element in the order of the structure's list, and are given only where an element's atoms differ by 0.05 e or more.", "A Bader charge is not an oxidation state: in a salt it's usually smaller, and in an alloy it also counts how the atoms share the space.", "Our own script averages the atoms' charges, and gives any maximum of the density on a bond between two like atoms of a non-metal or metalloid to those atoms.", "Electrons between the atoms, as in an electride, count as an atom's unless the density has a maximum there.", "The remaining notes are on the crystal's structure and ground state.", "A real form can lie above another if it is made at high pressure or temperature. DFT can also misrank two forms, as r²SCAN puts rutile above anatase, and hcp Co above bcc.", "r²SCAN can choose the wrong magnetic order in a metal."], "values": {"mean_charges_e": {"Gd": 0.67, "Ni": -2.0}, "charges_of_unlike_sites_e": {"Gd1": 0.74, "Gd2": 0.63}, "mean_basin_volumes_Å3": {"Gd": 27.1, "Ni": 27.9}}, "structure": {"cell": {"a": 6.966, "b": 9.912, "c": 6.322}, "sites": [["Gd", "4c", 0.0455, 0.25, 0.159], ["Gd", "8d", 0.1752, 0.0692, 0.6736], ["Ni", "4c", 0.3836, 0.25, 0.9297]], "relaxed_in": "r²SCAN", "starting_structure": "a measured one from the Crystallography Open Database"}, "ground_state": {"method": "r²SCAN", "program": "our DFT code", "energy_above_hull_meV_per_atom": 6, "magnetic_order": "ferromagnetic"}, "notes_on_the_results": {"notes": ["The remaining notes are on the crystal's structure and ground state.", "The crystal lies 6 meV per atom above another structure of this formula, one from our own calculations in space group Cmcm."]}, "run_times": {"this_property": ["Our DFT code, r²SCAN single point with Bader charges (16 atoms, 216 k-points, spin-polarised): 2.6 min on 16 vCPUs (AMD EPYC)."]}}